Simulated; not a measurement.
{"material": "amorphous Zn₆₈Ge₁₉In₁₃ oxide", "nominal_atomic_percent": {"Ge": 8.43, "In": 5.76, "O": 55.65, "Zn": 30.16}, "how_its_cells_were_made": "The learned potential PET-MAD-S 1.6 cooled 6 melts of about 102 atoms (starting temperature 3000 to 3700 K) at 67 to 82 K/ps, with its pressure corrected to DFT's, to 45% of their starting temperature, and then to 300 K in a few ps. VASP, in r²SCAN+rVV10 without spin, then relaxed each glass's atoms and volume at 0 K. Springs kept the hot anions from pairing. So fast a quench leaves more disorder than a real glass has, and the composition may really crystallise or unmix.", "cell": "Number 5 of 6. One cell's values scatter about the glass's.", "atoms_in_the_cell": {"Ge": 8, "In": 6, "O": 55, "Zn": 30}, "structure": {"method": "A learned potential's quench, last relaxed in r²SCAN+rVV10 by our DFT code.", "cubic_cell_side_angstrom": 10.679, "positions_angstrom": {"Ge": [[2.51, 7.68, 2.11], [4.66, 4.12, 6.38], [6.09, 2.54, 2.3], [0.03, 2.54, 8.55], [9.02, 7.62, 6.55], [10.1, 9.57, 4.8], [5.07, 0.15, 9.86], [3.36, 2.72, 3.93]], "In": [[10.54, 5.71, 8.86], [6.58, 1.92, 5.53], [8.01, 4.18, 7.38], [4.91, 7.81, 10.24], [10.5, 1.44, 0.98], [8.74, 4.54, 1.3]], "O": [[6.37, 4.24, 5.92], [0.04, 1.14, 7.49], [6.87, 3.56, 1.1], [10.09, 3.97, 7.74], [3.46, 0.87, 9.93], [9.79, 7.78, 4.86], [6.43, 9.33, 2.97], [3.71, 6.56, 9.05], [4.04, 3.8, 0.19], [2.94, 8.41, 0.53], [10.66, 10.09, 10.64], [5.86, 10.66, 5.79], [3.0, 6.0, 2.1], [1.64, 2.91, 9.13], [9.8, 9.74, 3.02], [7.95, 2.13, 6.99], [1.05, 10.28, 4.89], [8.43, 5.88, 2.89], [9.63, 2.23, 9.89], [3.43, 0.89, 3.75], [6.63, 4.46, 8.82], [6.18, 1.43, 9.5], [8.26, 8.28, 0.85], [9.95, 9.29, 6.69], [7.21, 2.08, 3.57], [7.37, 8.24, 6.19], [2.88, 0.58, 6.95], [3.46, 8.64, 3.23], [4.09, 3.62, 7.96], [8.33, 0.91, 1.21], [3.68, 5.4, 5.71], [1.66, 9.01, 8.81], [1.84, 0.75, 1.33], [8.65, 0.04, 5.06], [6.57, 7.6, 8.96], [2.39, 3.19, 2.51], [1.4, 5.92, 7.35], [8.58, 5.86, 6.2], [5.07, 1.3, 1.62], [8.46, 10.2, 8.8], [1.39, 5.65, 10.3], [5.89, 6.6, 3.77], [1.92, 2.9, 5.12], [0.62, 5.11, 4.08], [4.75, 9.57, 8.64], [10.55, 1.61, 3.16], [4.09, 8.23, 6.35], [8.94, 5.55, 10.22], [5.52, 9.7, 0.47], [10.6, 3.7, 1.46], [4.88, 3.6, 3.11], [5.87, 6.4, 0.81], [4.47, 2.57, 5.46], [9.47, 7.43, 8.3], [0.75, 7.58, 2.17]], "Zn": [[8.2, 8.44, 9.58], [2.98, 4.67, 9.43], [3.03, 9.45, 7.56], [4.48, 7.48, 4.58], [3.1, 1.94, 8.27], [10.21, 6.51, 3.46], [5.89, 8.58, 7.35], [8.76, 0.86, 3.22], [8.05, 1.05, 9.91], [10.48, 9.66, 8.64], [10.1, 8.82, 1.35], [7.08, 5.95, 9.89], [7.3, 5.81, 4.73], [4.69, 5.09, 1.7], [1.49, 0.35, 3.18], [1.98, 10.14, 10.53], [4.04, 0.26, 5.49], [8.79, 0.38, 7.05], [2.01, 7.37, 9.73], [7.04, 9.5, 4.75], [1.27, 1.22, 5.98], [3.16, 6.69, 7.18], [7.0, 7.28, 2.25], [0.47, 3.35, 3.47], [1.46, 4.9, 5.75], [3.24, 2.14, 0.96], [4.7, 10.17, 2.52], [7.39, 9.93, 1.39], [1.53, 4.84, 1.47], [5.65, 3.3, 9.91]]}}, "density": {"method": "The volume that VASP's r²SCAN+rVV10 gave after the learned potential's quench.", "known_error": "It was 4% from the measured density (root mean square) in 45 oxide glasses and dense films.", "g_per_cm3": 5.61}, "thermal_conductivity": {"method": "Calculated by the harmonic theory of Allen and Feldman, in r²SCAN+rVV10 without spin, by our plane-wave PAW DFT code. That relaxed the cell's atoms again at its volume, to 0.003 eV/Å, and found its force constants by perturbation theory, at 500 eV and Γ. They were interpolated to 4×4×4 wavevectors, with the long-ranged forces of the Born charges. A mode's diffusivity sums its couplings to the others by the heat flux, and we gave that sum's delta function a Gaussian's standard deviation of 0.96 meV, which is four spacings of the lower half of the modes. The modes have Bose–Einstein statistics, and the structure is frozen at every temperature. Anharmonicity, the long free paths of sound waves, any electrons' heat and a film's interfaces are left out.", "known_error": "It usually reads low, and it failed its check on films. For about 55 bulk oxide glasses at room temperature, it gave a median 0.8 of the measured value, and 0.65 to 1.1 for eight in ten. About a quarter of those were measured as diffusivities, which we multiplied by our own heat capacities. For 19 oxide and nitride films the median was 0.8 too, but that range was 0.5 to 1.6, and it predicted the changes between one laboratory's films no better than assuming none. In–Zn and In–Ga–Zn oxides read 0.45 to 0.75, and no oxide of Hf or Zr could be checked. Other temperatures are nearly unchecked, and the cold values can be much lower still, as Si₃N₄'s was at 100 K.", "at_300_k_w_per_m_k": 0.722, "along_x_y_and_z_at_300_k_w_per_m_k": [0.741, 0.703, 0.722], "by_temperature_w_per_m_k": {"100 K": 0.442, "150 K": 0.56, "200 K": 0.636, "250 K": 0.687, "300 K": 0.722, "400 K": 0.764, "500 K": 0.787, "600 K": 0.801}}, "dielectric_response": {"method": "Perturbation theory in r²SCAN+rVV10 by our DFT code, on a shifted 2×2×2 mesh, with the ions' part from the harmonic modes at Γ. One soft mode can dominate that part in a cell.", "known_error": "These weren't themselves checked against measurements. In 356 oxide cells both constants were a median 2% above those of a method in VASP, whose static constant erred by about 25% against measured oxides. That one was 1.6 to 1.8 times too high for five of nine films with much La or Zr, and only 0.4 to 0.6 of the four highest measured constants, those of Nb₂O₅, SrTa₂O₆, LaLuO₃ and a bismuth borate.", "electronic_dielectric_constant": 4.04, "static_dielectric_constant": 14.5, "mean_born_charges_e": {"Ge": 3.38, "In": 3.17, "O": -2.0, "Zn": 2.13}}, "run_times": ["r²SCAN+rVV10 relaxation, perturbation theory with a field and Allen–Feldman sums in our DFT code (99 atoms): 593 s on 16 vCPUs (AMD EPYC)."]}